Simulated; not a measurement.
{"material": "MgAlSi", "structure_type": "space group Pnma", "space_group": "Pnma (62)", "method": "Plane-wave PAW DFT, on a perfect, fully ordered crystal. r²SCAN, PBEsol and RPBE each relaxed it at 0 K within its space group, and searched its primitive cell for a lower electronic or magnetic state. Each keeps its own lattice. The main method is r²SCAN, whose lattice and moments any further method takes, with no such search. Spin–orbit coupling is left out unless it's named. Each film or square line is a flawless single crystal at 295 K, with the bulk's bands, and with walls that are assumed to scatter every electron diffusely. Grain boundaries, liners, surface states and confinement are left out, so the narrowest widths only show that model's limit. It's solved in the relaxation-time approximation, in which each state takes the transport time of the nearest patch of the Fermi surface in the bulk's full Boltzmann solution for scattering by phonons. A mean is over 192 evenly spread orientations, as for long grains in series.", "lab_check": "This model passed its lab check on elemental metals' films. With diffuse faces the main method differed from 16 measured rises in resistivity of thin single-crystal films, of 6 elemental metals and nearly all from one laboratory, by 39% on average (12 too low), where our limit for passing is 50%, and gave about half of the one magnet's. It differed from 12 less certain values by a factor of 1.5 on average. An earlier study of this model missed a stricter limit on more films. Lines are unchecked. No compound has a firm check.", "conventional_cell_by_method": {"r²SCAN": {"a_A": 6.5643, "b_A": 3.9993, "c_A": 8.0125}, "PBEsol": {"a_A": 6.5401, "b_A": 4.0167, "c_A": 8.0071}, "RPBE": {"a_A": 6.6454, "b_A": 4.0716, "c_A": 8.1125}}, "primitive_cell_in_r²SCAN": {"vectors_A": [[6.5643, 0.0, 0.0], [0.0, 3.9993, 0.0], [0.0, 0.0, 8.0125]], "fractional_sites": [["Mg", 0.0375, 0.25, 0.1739], ["Mg", 0.4625, 0.75, 0.6739], ["Mg", 0.9625, 0.75, 0.8261], ["Mg", 0.5375, 0.25, 0.3261], ["Al", 0.1395, 0.25, 0.5678], ["Al", 0.3605, 0.75, 0.0678], ["Al", 0.8605, 0.75, 0.4322], ["Al", 0.6395, 0.25, 0.9322], ["Si", 0.2588, 0.25, 0.8787], ["Si", 0.2412, 0.75, 0.3787], ["Si", 0.7412, 0.75, 0.1213], ["Si", 0.7588, 0.25, 0.6213]]}, "largest_difference_from_a_fuller_solution_on_the_Cartesian_axes_at_5_to_20_nm_percent": {"r²SCAN": 1.5, "PBEsol": 1.1, "RPBE": 1.2}, "widths_nm": [2, 3, 4, 5, 7, 10, 15, 20, 30, 50], "mean_resistivity_uohm_cm": {"r²SCAN": {"bulk": 18.1, "film": [67.1, 52.6, 44.9, 40.0, 34.1, 29.4, 25.6, 23.7, 21.7, 20.2], "line": [130.0, 93.5, 74.9, 63.7, 50.7, 40.8, 33.0, 29.1, 25.2, 22.2]}, "PBEsol": {"bulk": 15.3, "film": [56.5, 44.3, 37.8, 33.7, 28.8, 24.9, 21.7, 20.0, 18.3, 17.0], "line": [110.0, 79.0, 63.3, 53.8, 42.8, 34.5, 27.9, 24.6, 21.3, 18.8]}, "RPBE": {"bulk": 17.2, "film": [60.0, 47.3, 40.5, 36.2, 31.1, 27.0, 23.7, 22.0, 20.3, 19.0], "line": [115.0, 82.7, 66.5, 56.7, 45.4, 36.8, 30.1, 26.7, 23.3, 20.7]}}, "least_and_most_of_the_orientations_tried_in_r²SCAN_uohm_cm": {"film": {"5 nm": [12.6, 89.2], "10 nm": [10.5, 64.1], "20 nm": [9.32, 49.9]}, "line": {"5 nm": [24.2, 139.0], "10 nm": [16.4, 87.7], "20 nm": [12.2, 61.3]}}, "by_top_face_in_r²SCAN_uohm_cm": {"(001), with the current along [010]": {"film": {"5 nm": 19.8, "10 nm": 14.3, "20 nm": 11.3}, "line": {"5 nm": 24.2, "10 nm": 16.4, "20 nm": 12.3}}, "(001), with the current at right angles to [010]": {"film": {"5 nm": 89.2, "10 nm": 64.1, "20 nm": 49.9}, "line": {"5 nm": 139.0, "10 nm": 87.6, "20 nm": 61.3}}, "(100), with the current along [010]": {"film": {"5 nm": 12.6, "10 nm": 10.5, "20 nm": 9.32}, "line": {"5 nm": 24.2, "10 nm": 16.4, "20 nm": 12.2}}, "(100), with the current at right angles to [010]": {"film": {"5 nm": 17.3, "10 nm": 14.1, "20 nm": 12.2}, "line": {"5 nm": 34.4, "10 nm": 23.0, "20 nm": 16.7}}, "(010), with the current along [100]": {"film": {"5 nm": 88.2, "10 nm": 63.1, "20 nm": 49.2}, "line": {"5 nm": 139.0, "10 nm": 87.7, "20 nm": 61.3}}, "(010), with the current at right angles to [100]": {"film": {"5 nm": 27.8, "10 nm": 19.8, "20 nm": 15.1}, "line": {"5 nm": 34.4, "10 nm": 23.0, "20 nm": 16.7}}, "(110), with the current along [1-10]": {"film": {"5 nm": 66.4, "10 nm": 47.7, "20 nm": 37.7}, "line": {"5 nm": 109.0, "10 nm": 68.6, "20 nm": 47.9}}, "(110), with the current at right angles to [1-10]": {"film": {"5 nm": 25.6, "10 nm": 18.5, "20 nm": 14.4}, "line": {"5 nm": 34.6, "10 nm": 23.1, "20 nm": 16.8}}, "(101), with the current along [010]": {"film": {"5 nm": 16.0, "10 nm": 12.3, "20 nm": 10.2}, "line": {"5 nm": 24.2, "10 nm": 16.5, "20 nm": 12.3}}, "(101), with the current at right angles to [010]": {"film": {"5 nm": 38.2, "10 nm": 29.7, "20 nm": 25.1}, "line": {"5 nm": 73.5, "10 nm": 46.9, "20 nm": 33.3}}, "(011), with the current along [100]": {"film": {"5 nm": 81.8, "10 nm": 59.9, "20 nm": 47.9}, "line": {"5 nm": 139.0, "10 nm": 87.5, "20 nm": 61.1}}, "(011), with the current at right angles to [100]": {"film": {"5 nm": 23.7, "10 nm": 17.0, "20 nm": 13.3}, "line": {"5 nm": 31.8, "10 nm": 20.7, "20 nm": 15.1}}, "(111), with the current along [1-10]": {"film": {"5 nm": 63.0, "10 nm": 46.4, "20 nm": 37.3}, "line": {"5 nm": 109.0, "10 nm": 68.6, "20 nm": 47.9}}, "(111), with the current at right angles to [1-10]": {"film": {"5 nm": 26.8, "10 nm": 19.1, "20 nm": 15.0}, "line": {"5 nm": 38.3, "10 nm": 24.5, "20 nm": 17.6}}}, "mean_resistivity_of_a_10_nm_line": {"range_across_methods_as_percent_of_their_mean": 17.0, "over_copper's_in_the_same_functional": {"r²SCAN": 5.02, "PBEsol": 4.3, "RPBE": 4.24}}, "mean_resistivity_of_a_5_nm_line": {"range_across_methods_as_percent_of_their_mean": 17.0, "over_copper's_in_the_same_functional": {"r²SCAN": 4.39, "PBEsol": 3.75, "RPBE": 3.68}}, "run_times": ["r²SCAN relaxation of the crystal, with a search for lower electronic states, in the DFT code (12 atoms): 87 s on 32 vCPUs (AMD EPYC).", "PBEsol relaxation of the crystal, with a search for lower electronic states, in the DFT code (12 atoms): 120 s on 32 vCPUs (AMD EPYC 9755).", "RPBE relaxation of the crystal, with a search for lower electronic states, in the DFT code (12 atoms): 130 s on 32 vCPUs (AMD EPYC 9755).", "r²SCAN phonons and phonon-limited resistivity, in the DFT code (12 atoms): 1,148 s on 32 vCPUs (AMD EPYC).", "PBEsol phonons and phonon-limited resistivity, in the DFT code (12 atoms): 1,277 s on 32 vCPUs (AMD EPYC 9755).", "RPBE phonons and phonon-limited resistivity, in the DFT code (12 atoms): 1,312 s on 32 vCPUs (AMD EPYC 9755)."]}